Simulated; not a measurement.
{"formula": "V4S9Br4", "space_group": "P4/nmm", "property": "effective masses", "method": {"name": "r²SCAN+rVV10 without spin–orbit coupling or phonons, as the bare bands' conductivity masses, averaged over each edge's carriers at 300 K", "program": "The DFT code and BoltzTraP2 26.3.1", "known_error": "We have no test on magnets or on bands as narrow as its electrons' and holes', whose masses depend strongly on the functional, and whose real carriers often hop as small polarons."}, "notes": ["A carrier's mass is the harmonic mean over directions.", "The distance to the next band is the least at one k-point, among the states within 0.1 eV of the edge.", "The masses are averaged over magnetic domains.", "The moments are held in their order, which a real crystal may have lost at 300 K. Another order, even of nearly the same energy, can halve or double a heavy mass.", "Values are capped at 50 mₑ. A heavier mass is only rough, and the interpolation's noise can make it far too light.", "The remaining notes are on the crystal's structure and ground state.", "Without a U, the gap in r²SCAN+rVV10 of a compound with moments on an open d shell can be several times too narrow.", "r²SCAN+rVV10 can choose the wrong magnetic order, or give one to a crystal that really has none."], "caution": "Some of these results are doubtful; see the notes after them.", "values": {"electron_mass_mₑ": 5.5, "electron_masses_by_direction_mₑ": {"in the ab plane": 3.7, "along c": "over 50"}, "electron_density_of_states_mass_mₑ": 6.0, "effective_density_of_conduction_states_at_300_K_per_cm3": 3.7e+20, "conduction_bottom_at": "X", "distance_to_the_next_conduction_band_of_its_spin_eV": 0.0, "hole_mass_mₑ": 33, "hole_masses_by_direction_mₑ": {"in the ab plane": 29, "along c": 42}, "hole_density_of_states_mass_mₑ": 13, "effective_density_of_valence_states_at_300_K_per_cm3": 1.2e+21, "valence_top_at": "X", "distance_to_the_next_valence_band_of_its_spin_eV": 0.0}, "structure": {"origin_choice": 2, "cell": {"a": 10.92, "c": 7.021}, "sites": [["V", "8j", 0.1111, 0.1111, 0.1252], ["S", "2c", 0.25, 0.25, 0.9777], ["S", "8i", 0.25, 0.0354, 0.3588], ["S", "8i", 0.25, 0.5578, 0.1094], ["Br", "8j", 0.0519, 0.0519, 0.7768]], "relaxed_in": "r²SCAN+rVV10", "starting_structure": "a calculated one from the Materials Project"}, "ground_state": {"method": "r²SCAN+rVV10", "program": "dft", "energy_above_hull_meV_per_atom": 0, "magnetic_order": "antiferromagnetic"}, "notes_on_the_results": {"notes": ["Electrons, whose edge lies at X: 3.74 mₑ in the ab plane and 130 along c, with a harmonic mean of 5.53. Their density-of-states mass, with all bands and valleys, is 5.97 mₑ. At the edge's own wavevector, the next band of its spin lies 0.24 eV higher. Among the states within 0.1 eV of the edge, that vertical distance falls to zero.", "HSE06 puts the valence top at A, so the holes' masses may differ from these.", "The gap of these bands, 0.93 eV, is well under HSE06's, 1.65, but HSE06 can overstate the gaps of such compounds, so either may be the nearer.", "The remaining notes are on the crystal's structure and ground state.", "In its magnetic order, a distortion shifts atoms by up to 0.03 Å, which is averaged out in the structure that is given."]}, "run_times": {"this_property": ["r²SCAN+rVV10 single point with band energies, 7 runs (34 atoms, 54 k-points, spin-polarised): from 31 s (bands at 1 k-point) to 4.5 min (bands at 320 k-points) on 16 vCPUs (AMD EPYC), summing to 15 min.", "BoltzTraP2, band interpolation and Boltzmann transport (34 atoms, 18 bands, 374 irreducible k-points): 12 s on 4 vCPUs (Intel Xeon).", "Together these used 3.9 vCPU-hours."]}}